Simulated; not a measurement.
{"formula": "MgRh4Zn2Si", "space_group": "P4/mmm", "property": "phonon-limited electrical resistivity", "method": {"name": "Harmonic phonons and their coupling to the electrons by linear response in r²SCAN, without spin–orbit coupling, and then the Boltzmann equation, whose result our own script scales to the converged plasma energy", "program": "dft", "known_error": "In our tests it gave 0.35 to 1.6 times the measured resistivities of 37 compounds, and typically 0.85 times."}, "notes": ["Mg and Zn are ordered here on sites with like surroundings, over which a real sample may mix them at random. The resistivity is the ordered model's. Scattering by disorder is left out, and can far outweigh the phonons', so the disordered alloy's may be many times higher.", "The mesh of phonons stands for a supercell 12 Å wide. The electrons' smearing of 0.4 eV, with which the phonons were calculated, can hide a weak charge-density wave. For the sums over the Fermi surface, the phonons and their coupling were interpolated onto a much denser mesh.", "The resistivity that is given without an axis is the inverse of the conductivity's mean over directions, the mean free path is a mean too, and the plasma energy a root mean square.", "The mean free path isn't scaled to the converged plasma energy, and its convergence with the mesh for the Fermi surface wasn't checked. With an eighth of the points on the mesh for the Fermi surface, the resistivity comes out within 1%, and the wire's differs by under 1%. The full mesh's density of states is within 3% of the converged one. The phonons' own mesh wasn't refined. At q = (0.5, 0, 0), q = (0.5, 0, 0.5), q = (0.5, 0.5, 0) and q = (0.5, 0.5, 0.5) in the reciprocal axes of the cell that is given, where a distortion would double the primitive cell, the phonons are merely interpolated, so an instability there could be missed.", "In our tests on 20 superconductors, λ in r²SCAN was typically 1.5 times the value inferred from experiment."], "structure": {"cell": {"a": 4.199, "c": 6.038}, "sites": [["Mg", "1a", 0, 0, 0], ["Rh", "4i", 0, 0.5, 0.2656], ["Zn", "1b", 0, 0, 0.5], ["Zn", "1c", 0.5, 0.5, 0], ["Si", "1d", 0.5, 0.5, 0.5]], "relaxed_in": "r²SCAN", "starting_structure": "a calculated one from the Open Quantum Materials Database"}, "values": {"resistivity_300K_microohm_cm": 4.6, "resistivity_by_axis_300K_microohm_cm": {"a": 4.4, "c": 4.9}, "resistivity_rise_300K_percent_per_K": 0.37, "resistivity_77K_microohm_cm": 0.63, "resistivity_of_8nm_wire_along_best_of_three_axes_300K_microohm_cm": 18, "current_weighted_mean_free_path_300K_nm": 28, "drude_lifetime_300K_fs": 33, "electronic_thermal_conductivity_by_wiedemann_franz_300K_W_per_m_K": 160, "plasma_energy_eV": 5.7, "plasma_energy_by_axis_eV": {"a": 5.8, "c": 5.5}, "root_mean_square_fermi_speed_1e6_m_per_s": 0.78, "states_of_both_spins_at_fermi_level_per_eV_per_atom": 0.28, "electron_phonon_coupling_lambda": 0.13, "transport_electron_phonon_coupling": 0.14, "phonon_energy_below_which_half_of_the_transport_coupling_lies_meV": 18, "phonon_energy_below_which_half_of_the_resistivity_at_77K_lies_meV": 16}, "ground_state": {"method": "r²SCAN", "program": "dft", "energy_above_hull_meV_per_atom": 6, "magnetic_order": "none"}, "notes_on_the_results": {"notes": ["In μΩ cm, the resistivity is 1207 times the transport coupling, λ_tr, over the square of the plasma energy in eV, times 0.94 for how fully 300 K excites the phonons, and times 0.97 for the rest: the current favours the states that scatter least, and the bands change within kT of the Fermi level. The rise with temperature and the value at 77 K are by Ziman's formula, which at 77 K lay 10 to 80% above the full Boltzmann equation in our tests.", "The wire is a square one along a, the best of three directions at right angles, whose walls scatter every electron diffusely. Wires in other directions may differ: in our two tests on cubic metals, they gave up to 7% more in NiAl, and about twice as much in ReO₃."]}, "run_times": {"this_property": ["r²SCAN single point, 2 runs (8 atoms): 6 s (96 k-points) and 10 s (810 k-points) on 4 vCPUs (Intel Xeon).", "r²SCAN relaxation (8 atoms, 384 k-points, 5 steps): 11 s on 4 vCPUs (Intel Xeon).", "r²SCAN DFPT electron–phonon coupling with its ground state, Boltzmann resistivity and Eliashberg equations (8 atoms, 486 k-points, 18-point q-mesh, 9,216-point fine k- and q-mesh): 6.0 min on 60 vCPUs (Intel Xeon).", "Together these used 6.1 vCPU-hours."]}}